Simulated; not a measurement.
{"formula": "La4CTe", "space_group": "C2/c", "property": "magnetic ground state among collinear orders", "method": {"name": "r²SCAN", "program": "dft", "known_error": "On metals with no moment on V to Ni or in an f shell in our tests, it told rightly whether a magnet has a net moment or is an antiferromagnet in 4 of 7, gave moments to 7 of 18 that have no magnetic order, and made weak magnets' moments several times too large. Its competing phases and elements may have used any of our builds. Put on one zero, their energies agreed within 0.13 meV per atom in nine of ten, but about one magnetic run in fifty ended in another state."}, "notes": ["The moments are spins alone, and a site's is that within a sphere whose radius is about 0.4 of its atom's shortest bond.", "A label such as La1 counts that element's sites, in the structure's order.", "The values with spin–orbit coupling rest on a further run, with no atom moved and the spins started along c. All the others leave it out."], "caution": "Some of these results are doubtful; see the notes after them.", "structure": {"cell": {"a": 8.762, "b": 14.943, "c": 6.714, "beta": 121.65}, "sites": [["La", "8f", 0.1243, 0.2022, 0.1528], ["La", "8f", 0.2119, 0.0486, 0.7004], ["C", "4e", 0, 0.0646, 0.25], ["Te", "4e", 0, 0.6165, 0.25]], "relaxed_in": "r²SCAN", "starting_structure": "a calculated one from the Alexandria database"}, "values": {"magnetic_order": "ferromagnetic", "kind_of_order_is_decided_in_this_method": false, "net_moment_μB_per_formula_unit": 0.95, "magnetisation_T": 0.059, "site_moments_μB": {"La1": 0.06, "La2": 0.04}, "spin_polarisation_at_fermi_level_percent": -21, "with_spin_orbit": {"net_spin_moment_μB_per_formula_unit": 1.0}, "without_it_on_the_same_k_points": {"net_spin_moment_μB_per_formula_unit": 0.98}, "list_of_orders": [{"order": "parallel spins", "energy_meV_per_magnetic_atom": 0}, {"order": "no moments", "energy_meV_per_magnetic_atom": 9.1}]}, "ground_state": {"method": "r²SCAN", "program": "dft", "energy_above_hull_meV_per_atom": 66}, "notes_on_the_results": {"notes": ["By their coarse meshes of k-points, the list's energies can be several meV off.", "The polarisation is averaged over about 0.1 eV, and is negative since it favours the minority spin.", "The magnetic order is undecided, since a rougher run with opposed spins, which are slight within the atomic spheres, ended near or below parallel spins and wasn't followed up. The values are for the lowest of the other states. The pairs that Te bridges at over 140° are La–Te–La at 6.39 to 6.60 Å (145 to 157°). DFT often gives a metal weak moments that the real one lacks, so this one's may not be real.", "No state is clearly lower than this one, of those found from seven collinear starts. The list's distances and energies, per La, are from rougher runs with fewer k-points, on the structure relaxed from parallel spins. With the two compared states relaxed and with the full k-points, the best other state lies 7.0 meV per La higher. Most of the moment lies outside the spheres of the atoms that count as magnetic, so these energies aren't couplings between those atoms' spins. One rougher run, whose opposed spins are slight within the atomic spheres, ended 0.7 meV per La below parallel spins, and isn't counted among the other states. So parallel spins may lead by less or not at all."]}}